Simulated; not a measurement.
{"reaction": "SeMe(OEt) → SeMe + OEt", "what": "Loss of OEt from ethoxo(methyl)selenium as a radical, in the gas", "ligands": {"Me": "methyl", "OEt": "ethoxo"}, "about": "Each species is calculated as one uncharged molecule in vacuum, in its lowest form found, whatever its form in a real solid, liquid or vapour. Molecules are chosen to fill series, and some have never been made.", "series": ["Loss of OEt from MMe(OEt) as a radical, in the gas", "Loss of X from SeMeX as a radical, in the gas", "Loss of OEt from Se(OEt)Z as a radical, in the gas"], "method": {"program": "The DFT code, in Gaussian basis sets, with all electrons and scalar relativity (X2C).", "structures": "Shapes, conformers and spins were searched with the learned potential OrbMol-v2. The lowest few of each spin were then relaxed in PBE0-D3(BJ), which also gave the harmonic vibrations. That used x2c-TZVPPall on C and H, and the energies' basis on other atoms.", "energies": "Single points on those structures, each with a search for lower electronic states, in x2c-TZVPPall (quadruple zeta from K on) with added diffuse functions, and with no counterpoise correction. Open shells are unrestricted, and so is a singlet where that lowers it. Each species has the spin that is lowest in ωB97M-V, which is the main method. ωB97M(2) is a double hybrid.", "CCSD(T)": "On restricted Hartree–Fock orbitals, in x2c-TZVPPall, plus MP2's change on going to x2c-QZVPPall with added diffuse functions. Hf to Hg instead have cc-pwCVTZ-PP and cc-pwCVQZ-PP, with core potentials. The valence is correlated, with any shells just under it, and the rest is frozen. It isn't extrapolated to a complete basis.", "thermal_terms": "An ideal gas at 1 bar, of rigid rotors with PBE0-D3(BJ)'s unscaled harmonic vibrations. The entropy of modes under about 100 cm⁻¹ is damped by Grimme's formula. Only one conformer counts, so entropies and free energies of floppy molecules are rough. All the methods share these terms, and the spin–orbit shift.", "charges_and_bond_orders": "Intrinsic charges and spin populations come from the DFT code's own form of intrinsic atomic orbitals, and bond orders are Wiberg–Mayer indices in similar orbitals.", "spin_orbit_coupling": "Only degenerate radicals' first-order lowering is counted, from their PBE0 orbitals, or for a free atom from the DFT code's built-in PBE atom."}, "check_against_measurements": "This reaction counts as unchecked, as the check had too few cases like it. On 36 measured main-group bond enthalpies (nearly all to H, halogens or alkyls, and none of them to Ga or In), ωB97M-V is off by a mean of 10 kJ/mol (3.1%), and passes the marks that were set beforehand.", "check_of_the_search": "Of 139 random reactions that were searched again, with 2.5 times the effort and other random starts, 0 of 263 species and 2 of 32 saddles came out over 4 kJ/mol lower. The largest fall in a barrier was 41 kJ/mol (13%). The reaction enthalpies moved by a mean of 0.1 kJ/mol (0.04%). That leaves out 1 whose repeat hadn't ended.", "products_less_reactants": {"enthalpy_at_298_K_kJ_per_mol": {"ωB97M-V": 214.2, "PBE0-D3(BJ)": 207.2, "r²SCAN-D4": 202.6, "ωB97M(2)": 229.0, "CCSD(T)": 226.2}, "agreement": "The 5 values agree on its sign. They span 26 kJ/mol, or 12% of ωB97M-V's.", "its_parts_kJ_per_mol": {"ωB97M-V electronic energy": 241.9, "spin–orbit shift": -10.4, "PBE0-D3(BJ) zero-point energy": -20.4, "heating to 298 K": 3.0}, "PBE0-D3(BJ)_entropy_at_298_K_J_per_mol_K": 168, "ωB97M-V_Gibbs_energy_at_1_bar_kJ_per_mol": {"298 K": 164, "500 K": 129, "700 K": 93}, "D3(BJ)_dispersion's_part_of_PBE0's_value_kJ_per_mol": 8.2}, "the_broken_bond_in_PBE0-D3(BJ)": {"ligand": "OEt", "distances_Å": {"Se–O": 1.796}, "bond_order": 0.87, "relaxed_force_constant_N_per_m": 346, "ligand's_intrinsic_charge_e": -0.34, "ligand's_Bader_charge_e": -0.49, "electronic_energy_to_part_the_unrelaxed_fragments_kJ_per_mol": 245, "their_relaxation_afterwards_kJ_per_mol": {"the rest": 0, "the ligand": -10}}, "ceilings_on_the_rate": {"method": "A rough ceiling, as no path was searched: the equilibrium constant, times the rate at which the two products would rejoin if every collision of hard spheres 5 Å across did so, and at most kT/h. A barrier to rejoining, a change of spin or the need to line up makes the real rate lower, perhaps by powers of ten. It's the forward rate alone, in the high-pressure limit, so a small molecule at a reactor's pressure can be far slower, and a surface far faster. The rates aren't checked against measurements, and an error of 10 kJ/mol changes one 8-fold at 300 °C. The methods share their entropies, whose error can be tenfold too, and isn't in the spread.", "200 °C": {"log10_of_the_rate_per_s": {"ωB97M-V": -4.9, "PBE0-D3(BJ)": -4.1, "r²SCAN-D4": -3.6, "ωB97M(2)": -6.5, "CCSD(T)": -6.2}, "spread_across_methods_in_powers_of_ten": 2.9, "in_ωB97M-V": {"set_by": "the products' parting", "ΔH_kJ_per_mol": 214, "log10_of_the_prefactor_of_exp(−ΔH/RT)_per_s": 18.7}}, "300 °C": {"log10_of_the_rate_per_s": {"ωB97M-V": -0.7, "PBE0-D3(BJ)": -0.1, "r²SCAN-D4": 0.3, "ωB97M(2)": -2.1, "CCSD(T)": -1.8}, "spread_across_methods_in_powers_of_ten": 2.4, "in_ωB97M-V": {"set_by": "the products' parting", "ΔH_kJ_per_mol": 213, "log10_of_the_prefactor_of_exp(−ΔH/RT)_per_s": 18.7}}, "400 °C": {"log10_of_the_rate_per_s": {"ωB97M-V": 2.2, "PBE0-D3(BJ)": 2.7, "r²SCAN-D4": 3.1, "ωB97M(2)": 1.0, "CCSD(T)": 1.2}, "spread_across_methods_in_powers_of_ten": 2.0, "in_ωB97M-V": {"set_by": "the products' parting", "ΔH_kJ_per_mol": 213, "log10_of_the_prefactor_of_exp(−ΔH/RT)_per_s": 18.7}}}, "species": [{"species": "SeMe(OEt)", "name": "ethoxo(methyl)selenium", "formula": "C3H8OSe", "spin": "singlet", "starts_relaxed": {"by the learned potential": 32, "by DFT, until clearly higher": 3}, "in_PBE0-D3(BJ)": {"bonds_to_the_centre": [{"ligand": "Me", "count": 1, "distances_Å": {"Se–C": 1.934}, "bond_order": 1.0, "relaxed_force_constant_N_per_m": 259, "ligand's_intrinsic_charge_e": -0.08}, {"ligand": "OEt", "count": 1, "distances_Å": {"Se–O": 1.796}, "bond_order": 0.87, "relaxed_force_constant_N_per_m": 346, "ligand's_intrinsic_charge_e": -0.34}], "angles_degrees": {"C–Se–O": [99]}, "centre's_charge_e": {"intrinsic": 0.41, "Bader": 0.57}, "dipole_moment_D": 1.76, "highest_filled_level_eV": -6.21, "orbital_gap_eV": 5.56, "zero_point_energy_kJ_per_mol": 281.9, "entropy_at_298_K_J_per_mol_K": 365, "strongest_harmonic_infrared_bands_[cm⁻¹,km/mol]": [[1081, 81], [1138, 50], [3011, 34], [3053, 43], [3137, 41]], "atoms_Å": "Se 0.000 0.000 0.000; C 1.168 -1.539 -0.094; H 0.764 -2.263 -0.797; H 1.174 -1.968 0.910; H 2.180 -1.248 -0.366; C 0.983 1.604 -3.578; C 1.130 1.291 -2.110; O 0.036 0.466 -1.734; H 1.807 2.239 -3.910; H 0.992 0.688 -4.171; H 0.045 2.127 -3.767; H 2.077 0.771 -1.921; H 1.132 2.208 -1.512"}}, {"species": "SeMe", "name": "methylselenium", "formula": "CH3Se", "spin": "doublet", "⟨S²⟩_in_ωB97M-V": 0.753, "starts_relaxed": {"by the learned potential": 16, "by DFT, until clearly higher": 3}, "in_PBE0-D3(BJ)": {"bonds_to_the_centre": [{"ligand": "Me", "count": 1, "distances_Å": {"Se–C": 1.932}, "bond_order": 1.06, "relaxed_force_constant_N_per_m": 264, "ligand's_intrinsic_charge_e": -0.04}], "centre's_charge_e": {"intrinsic": 0.04, "Bader": 0.06}, "centre's_intrinsic_spin_population": 0.99, "dipole_moment_D": 1.49, "highest_filled_level_eV": -6.3, "orbital_gap_eV": 2.54, "zero_point_energy_kJ_per_mol": 92.3, "entropy_at_298_K_J_per_mol_K": 254, "strongest_harmonic_infrared_bands_[cm⁻¹,km/mol]": [[520, 29], [1366, 6], [1459, 12], [3056, 5], [3144, 7]], "atoms_Å": "Se 0.000 0.000 0.000; C -0.362 -0.458 -1.841; H -1.317 -0.046 -2.160; H 0.434 0.002 -2.432; H -0.327 -1.535 -1.984"}}, {"species": "OEt", "name": "ethoxyl radical", "formula": "C2H5O", "smiles": "CC[O]", "spin": "doublet", "⟨S²⟩_in_ωB97M-V": 0.754}], "run_times": ["search over shapes, conformers and spins, with the learned potential OrbMol-v2, 3 runs (5 to 13 atoms): 17 to 67 s each on 4 vCPUs (AMD EPYC).", "PBE0-D3(BJ) relaxations and vibrations, in the DFT code, 3 runs (5 to 13 atoms): 45 to 218 s each on 4 vCPUs (AMD EPYC).", "single points in four functionals, with PBE0's charges and bond orders, in the DFT code, 3 runs (5 to 13 atoms): 31 to 108 s each on 4 vCPUs (AMD EPYC).", "CCSD(T) in a triple-zeta basis, and MP2 in a quadruple-zeta one, in the DFT code (13 atoms): 63 s on 16 vCPUs (AMD EPYC).", "CCSD(T) in a triple-zeta basis, and MP2 in a quadruple-zeta one, in the DFT code (5 atoms): 53 s on 4 vCPUs (AMD EPYC).", "CCSD(T) in a triple-zeta basis, and MP2 in a quadruple-zeta one, in the DFT code (8 atoms): 27 s on 8 vCPUs (AMD EPYC).", "PBE0-D3(BJ) single points of the two unrelaxed fragments, in the DFT code (5 atoms): 14 s on 4 vCPUs (AMD EPYC)."]}